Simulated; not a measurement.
{"formula": "C14H14BrNO2", "space_group": "Cc", "property": "effective masses", "method": {"name": "r²SCAN+rVV10 without spin–orbit coupling or phonons, as the bare bands' conductivity masses, averaged over each edge's carriers at 300 K", "program": "The DFT code and BoltzTraP2 26.3.1"}, "notes": ["A carrier's mass is the harmonic mean over directions.", "The distance to the next band is the least at one k-point, among the states within 0.1 eV of the edge.", "A density-of-states mass gives the effective density of states at 300 K, and can lie under the conductivity mass where a band isn't parabolic.", "Values are capped at 50 mₑ. A heavier mass is only rough, and the interpolation's noise can make it far too light.", "Coordinates of k are in the reciprocal axes of the conventional cell.", "The remaining notes are on the crystal's structure and ground state.", "In a crystal of molecules, the gap in r²SCAN+rVV10 was typically 35 to 45% narrower than by G₀W₀ in our tests."], "structure": {"cell": {"a": 6.193, "b": 17.502, "c": 11.996, "beta": 104.3}, "sites": [["C", "4a", 0, 0.0039, 0], ["C", "4a", 0.0253, 0.1966, 0.9966], ["C", "4a", 0.0848, 0.1343, 0.0854], ["C", "4a", 0.1196, 0.2707, 0.8453], ["C", "4a", 0.1447, 0.371, 0.2233], ["C", "4a", 0.1621, 0.2099, 0.9222], ["C", "4a", 0.1848, 0.4743, 0.0752], ["C", "4a", 0.2569, 0.4446, 0.6001], ["C", "4a", 0.2998, 0.4193, 0.1756], ["C", "4a", 0.3006, 0.1945, 0.4158], ["C", "4a", 0.334, 0.4415, 0.0015], ["C", "4a", 0.3416, 0.256, 0.4917], ["C", "4a", 0.4188, 0.3783, 0.0928], ["C", "4a", 0.4412, 0.1806, 0.3435], ["H", "4a", 0.0236, 0.3412, 0.1561], ["H", "4a", 0.0049, 0.4682, 0.0453], ["H", "4a", 0.0988, 0.1282, 0.6236], ["H", "4a", 0.0651, 0.1551, 0.168], ["H", "4a", 0.1622, 0.1561, 0.4144], ["H", "4a", 0.2278, 0.2819, 0.7884], ["H", "4a", 0.2316, 0.3308, 0.2883], ["H", "4a", 0.2571, 0.1163, 0.0944], ["H", "4a", 0.2585, 0.4224, 0.9142], ["H", "4a", 0.2339, 0.2669, 0.549], ["H", "4a", 0.3038, 0.1728, 0.926], ["H", "4a", 0.3437, 0.3232, 0.0634], ["H", "4a", 0.417, 0.4492, 0.2451], ["H", "4a", 0.4156, 0.1314, 0.2872], ["O", "4a", 0.1565, -0.0023, 0.4557], ["O", "4a", 0.1796, 0.396, 0.6513], ["N", "4a", 0.4473, 0.4339, 0.56], ["Br", "4a", 0.4667, 0.0641, 0.8013]], "relaxed_in": "r²SCAN+rVV10", "starting_structure": "a measured one from the Crystallography Open Database"}, "values": {"electron_mass_mₑ": 6.1, "electron_masses_by_direction_mₑ": {"at 10° from a": 2.7, "at 10° from the normal to the ab plane": 11, "along b": 40}, "electron_density_of_states_mass_mₑ": 7.6, "effective_density_of_conduction_states_at_300_K_per_cm3": 5.2e+20, "conduction_bottom_at": "zone-boundary point k = (0, 1, 0)", "distance_to_the_next_conduction_band_eV": 0.0, "hole_mass_mₑ": 26, "hole_masses_by_direction_mₑ": {"along b": 20, "at 15° from a": 20, "at 15° from the normal to the ab plane": "over 50"}, "hole_density_of_states_mass_mₑ": 16, "effective_density_of_valence_states_at_300_K_per_cm3": 1.6e+21, "valence_top_at": "zone-boundary point k = (0, 1, 0)", "distance_to_the_next_valence_band_eV": 0.0}, "ground_state": {"method": "r²SCAN+rVV10", "program": "dft", "energy_above_hull_meV_per_atom": 218, "magnetic_order": "none"}, "notes_on_the_results": {"notes": ["Holes, whose edge lies at the zone-boundary point k = (0, 1, 0): 19.7 mₑ along b, 20.2 at 15° from a and 62 at 15° from the normal to the ab plane, with a harmonic mean of 25.7. Their density-of-states mass, with all bands and valleys, is 15.8 mₑ. At the edge's own wavevector, the next band lies 0.08 eV lower. Among the states within 0.1 eV of the edge, that vertical distance falls to zero.", "The remaining notes are on the crystal's structure and ground state.", "Its volume ends 7% smaller than in the measured structure from which it began. The calculation leaves out thermal and zero-point expansion."], "on_the_method": {"known_error": "We have no test on crystals of molecules or on bands as narrow as its electrons' and holes', whose masses depend strongly on the functional, and whose real carriers often hop as small polarons."}}, "run_times": {"this_property": ["r²SCAN+rVV10 single point with band energies, 6 runs (64 atoms, 16 k-points): from 10 s (bands at 1 k-point) to 1.7 min (bands at 320 k-points) on 16 vCPUs (AMD EPYC), summing to 5.9 min.", "BoltzTraP2, band interpolation and Boltzmann transport (64 atoms, 13 bands, 265 irreducible k-points): 7 s on 4 vCPUs (AMD EPYC).", "Together these used 95 vCPU-minutes."]}}